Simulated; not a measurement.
{"property": "binding of a point defect to a dislocation", "host": "AlAs", "host_structure": "zinc-blende", "dislocation": "90° Shockley partial", "burgers_vector": "1/6⟨112⟩, 2.32 Å long", "line": "⟨110⟩", "glide_plane": "{111}", "core": "Al core", "form": "glide set, with the double-period reconstruction", "defect": "interstitial F", "series": ["Interstitials at the 90° Shockley partial (Al core; double period) in AlAs, by defect", "Interstitial F at the dislocations of AlAs, by dislocation"], "definition": "The defect's energy in the perfect crystal less that at its best place found at the core, each over the same cell without it, so that a positive value means attraction. The defect is defined by the atoms added and removed, and may take any shape. The main value has the Fermi level at the middle of each method's own gap, and on each side the charge that HSE06 makes stable there, among those found. The cores' own bands keep their filling.", "cell": "A periodic cell of 576 atoms, 16.1 Å long along the line, has two straight dislocations of opposite sign, joined by a ribbon of intrinsic stacking fault. Each lies 20 Å from the nearest other, and the cell was strained to cancel its mean stress, except along the line. The two cores are chemically unlike, and can carry opposite charges, which shifts each one's electrostatic potential. One dislocation takes the defect.", "method": "Plane-wave PAW DFT in our DFT code, at 0 K, with no vibrations or spin–orbit coupling. Every run has a cutoff of 330 eV (the middle of its fade, and below the program's default for many elements), with our DFT code's larger frozen core for As, and Gaussian smearing of 0.01 eV. r²SCAN relaxed the structures, at its own lattice. The values in HSE06 and a dielectric-dependent r²SCAN hybrid (12.1% exact exchange, which is 1/ε∞ in r²SCAN) are single points on those. Each supercell's energy follows our DFT code's search for lower electronic states, magnetic ones included. The reference is a perfect supercell of 576 atoms with the same length along the line. Forces are under 0.02 eV/Å, at the k-point (¼, ¼, ¼). Charged cells have Kumagai and Oba's correction, with r²SCAN's static permittivity (a mean of 10.3), and the two cells are aligned by the potential at the atoms farthest from the cores. A charge counts only where our own test finds its carriers bound to the defect, and not spread through the cell or along a core. A carrier that only a hybrid's own relaxation would trap is missed.", "search": "At the core the learned potential PET-MAD made 96 relaxations, from unlike hollows and other places and from random leaps. At each charge of the main search another learned potential relaxed 76 starts. DFT relaxed 13 structures: the lowest of those, and at other charges its own lowest and some with a bond opened. The perfect crystal was searched likewise, with 12 in DFT.", "known_errors": "This kind of calculation missed its small check against measurements. In Si, r²SCAN binds neutral O 44% and neutral B 90% more strongly than measured, and neutral Au 53% more weakly, though measurements average over sites. A weaker check of sites, mostly against images of nitride alloys, passed with 9 of 10: in eight cases in GaN, AlN and diamond (four from one experiment) r²SCAN puts the solute on the observed side of the core, as its size alone would, and in GaN it picks the dislocation that gathers more Al, but not the one that gathers more Mg. Binding energies in other hosts, and the charge levels, are unchecked. In 15 repeats, a cell with 1.8 times the atoms changed r²SCAN's binding by 0.025 eV (3%) on average, and by up to 0.08 eV (20%) for a charged dopant in GaAs. In 5, a longer line changed it by 0.016 eV (1%) on average. In 29 random cases, two searches from different seeds, one twice as wide and neither with exchanges of atoms, gave main values within 0.05 eV in 25. For a vacancy and an interstitial in SiC they differed by 0.6 and 0.7 eV (19 and 66%). In 6 cases the energy at some charge differed by over 0.1 eV, so the other charges and the levels are less sure. On 67 bindings in 14 semiconductors, r²SCAN in VASP differed by 0.024 eV (2%) on average, and at most by 0.18 eV (43%), for Cu in InP. That leaves out five in which VASP ended in another spin state, and those in which it gave no value. In 58 tests of r²SCAN, PBEsol and RPBE on small cells, these settings gave forces within 0.5% of those at 600 eV with the default cores.", "doubts": ["A charged defect's binding here includes the electrostatic potential of a charged line, which depends on the distance to the other core, and in a real crystal on its screening."], "charge": {"at_the_core": 1, "in_the_perfect_crystal": -1}, "binding_energy_eV": {"r²SCAN": 2.34, "HSE06": 2.49, "dielectric-dependent r²SCAN hybrid": 2.53}, "agreement": "All find attraction. They span 0.19 eV, or 8% of their mean size.", "by_charge": {"+3": {"r²SCAN at the core": "2 Al at 1.77–1.80 Å, 0.0 μB, but not stable while the clean core is neutral, so the core itself may hold these carriers", "r²SCAN in the perfect crystal": "leaves holes in a band"}, "+2": {"r²SCAN at the core": "2 Al at 1.76–1.80 Å, 1.0 μB, but not stable while the clean core is neutral, so the core itself may hold these carriers", "r²SCAN in the perfect crystal": "not calculated"}, "+1": {"r²SCAN at the core": "2 Al at 1.76–1.80 Å, 0.0 μB", "r²SCAN in the perfect crystal": "1 Al + 1 As at 1.75–1.94 Å, 0.0 μB", "binding_eV": {"r²SCAN": 3.87, "HSE06": 3.74}}, "0": {"r²SCAN at the core": "changes the other dislocation's bonds, probably by passing carriers to it", "r²SCAN in the perfect crystal": "2 Al at 1.94 Å, 0.8 μB"}, "−1": {"r²SCAN at the core": "changes the other dislocation's bonds, probably by passing carriers to it", "r²SCAN in the perfect crystal": "2 Al at 1.96 Å, 0.0 μB"}}, "charge_levels": {"about": "Transitions between the charges that count, in eV above the perfect crystal's valence edge, so with no shallow, hydrogen-like ones. HSE06 has only the charges that r²SCAN makes stable, or nearly so, in or near its gap, at the core or in the crystal. The core's are given only within the window in which the clean core stays neutral, as judged by the clean array's bands and by opening a bond to trap two carriers. Here it's narrowed by a deeper trap, which separate runs found by relaxing a guest's charged form without the guest.", "r²SCAN": {"crystal's_gap": 1.81, "in_the_perfect_crystal": {"+1/−1": 0.14}, "window": [0.81, 1.29], "at_the_core": "none found", "binding_eV_with_the_Fermi_level_at_the_window's_ends": [2.53, 1.57]}, "HSE06": {"crystal's_gap": 2.09, "in_the_perfect_crystal": {"+1/−1": 0.42}, "window": [0.97, 1.68], "at_the_core": "none found", "binding_eV_with_the_Fermi_level_at_the_window's_ends": [2.64, 1.22]}}, "by_place": {"about": "r²SCAN's binding at each unlike place that it relaxed, with the charge +1 there and in the perfect crystal.", "columns": ["x from the core's middle (Å)", "y", "the clean site's volume (% over the crystal's)", "nearest atoms", "binding (eV)"], "rows": [[-1.9, 0.5, 0.2, "2 Al at 1.76–1.80 Å", 3.87], [1.6, 0.5, 0.9, "2 Al at 1.76–1.80 Å", 3.87]]}, "structures_in_r²SCAN": {"about": "Of the main states. Atoms are given in Å from the guest, with z along the line, and at the core y normal to {111}. The crystal's nearest neighbours are 2.46 Å apart. An interstitial's clean site is the six nearest atoms of the clean cell. A Löwdin charge depends on its basis, and suits only a comparison of the two places.", "clean_core": {"period_ang": 8.03, "in_8.03_ang_of_line": {"rings_of_3_4_5_or_7_atoms": {"5": 4, "7": 8}, "atoms_without_their_four_usual_neighbours": {"Al bonded to 1 Al and 3 As": 4}}, "shortest_and_longest_bonds_ang": {"Al–As": [2.4, 2.6], "Al–Al": [2.57, 2.58]}, "least_and_greatest_bond_angle_deg": [92, 136]}, "at_the_core": {"ang_from_the_core's_middle": 1.9, "side": "level with its middle", "clean_site's_Voronoi_volume_percent_over_the_crystal's": 0.2, "electron's_potential_energy_at_the_clean_site_over_the_far_atoms'_eV": 0.68, "nearest_atoms": "2 Al at 1.76–1.80 Å", "host_atoms_that_moved_over_0.3_bonds": 0, "Lowdin_charge_e": -0.47, "moment_added_to_the_cell_muB": 0.0, "charge_correction_eV": 0.07, "atoms": ["F 0.00 0.00 0.00", "Al -1.68 0.23 -0.46", "Al 1.52 0.16 0.96", "As 2.65 -0.85 -0.91", "As -2.55 -0.85 1.51", "As -1.71 2.63 -0.62", "As 1.74 2.55 1.34", "As 0.96 -0.85 3.12", "Al 0.62 3.34 -0.69", "As -2.35 -0.81 -2.54", "Al -1.34 0.01 3.45", "Al 1.96 -3.21 -0.68", "As -0.55 -3.91 -0.58", "Al 2.41 0.18 -3.24", "Al -1.95 -3.26 1.40", "As 1.72 2.50 -2.70"]}, "in_the_perfect_crystal": {"nearest_atoms": "2 Al at 1.96 Å", "host_atoms_that_moved_over_0.3_bonds": 0, "Lowdin_charge_e": -0.5, "moment_added_to_the_cell_muB": 0.0, "charge_correction_eV": 0.07, "atoms": ["F 0.00 0.00 0.00", "Al 0.17 1.95 0.00", "Al -1.78 -0.82 0.00", "Al 1.38 -0.98 -2.01", "Al 1.38 -0.98 2.01", "As -2.27 1.60 0.00", "As 1.43 1.49 2.08", "As 1.43 1.49 -2.08", "As -0.93 -1.85 -2.08", "As -0.93 -1.85 2.08", "As 2.56 -1.81 0.00"]}}, "run_times": ["r²SCAN relaxation of the host alone in the dipole's cell, with a search for lower electronic states, in our DFT code (576 atoms): 30 s on one H100.", "a search of a defect's sites and shapes, with the learned potential PET-MAD, 2 runs (576 atoms): 365 to 481 s each on 16 vCPUs (AMD EPYC).", "r²SCAN relaxation of the defect in the dipole's cell, with a search for lower electronic states, in our DFT code, 13 runs (577 atoms): 31 to 85 s each on one H100.", "relaxations with a learned potential, and not DFT, 10 runs (577 atoms): 5 to 19 s each on one shared H100.", "r²SCAN relaxation of the host after the guest has left, in the dipole's cell, with a search for lower electronic states, in our DFT code (576 atoms): 48 s on one H100.", "HSE06 single point of the defect in the dipole's cell, with a search for lower electronic states, in our DFT code, 3 runs (577 atoms): 52 to 53 s each on one H100.", "HSE06 single point of the host alone in the dipole's cell, with a search for lower electronic states, in our DFT code (576 atoms): 49 s on one H100.", "r²SCAN relaxation of carriers that the clean core traps, in the dipole's cell, with a search for lower electronic states, in our DFT code, 2 runs (576 atoms): 29 to 52 s each on one H100.", "HSE06 single point of carriers that the clean core traps, in the dipole's cell, with a search for lower electronic states, in our DFT code (576 atoms): 49 s on one H100.", "dielectric-dependent r²SCAN hybrid single point of the defect in the dipole's cell, with a search for lower electronic states, in our DFT code (577 atoms): 71 s on one H100.", "dielectric-dependent r²SCAN hybrid single point of the host alone in the dipole's cell, with a search for lower electronic states, in our DFT code (576 atoms): 77 s on one H100.", "r²SCAN relaxation of the host alone in the perfect supercell, with a search for lower electronic states, in our DFT code (576 atoms): 24 s on one H100.", "r²SCAN relaxation of the defect in the perfect supercell, with a search for lower electronic states, in our DFT code, 12 runs (577 atoms): 29 to 75 s each on one H100.", "HSE06 single point of the defect in the perfect supercell, with a search for lower electronic states, in our DFT code, 3 runs (577 atoms): 49 to 53 s each on one H100.", "HSE06 single point of the host alone in the perfect supercell, with a search for lower electronic states, in our DFT code (576 atoms): 50 s on one H100.", "dielectric-dependent r²SCAN hybrid single point of the defect in the perfect supercell, with a search for lower electronic states, in our DFT code (577 atoms): 71 s on one H100.", "dielectric-dependent r²SCAN hybrid single point of the host alone in the perfect supercell, with a search for lower electronic states, in our DFT code (576 atoms): 72 s on one H100."]}